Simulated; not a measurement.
{"formula": "Sb", "space_group": "R-3m", "property": "dilute substitutional solute", "of": {"solute": "Mn"}, "method": {"name": "r²SCAN+rVV10 supercell, relaxed in a fixed cell and corrected for its strain", "program": "dft", "known_error": "In pure non-magnetic metals, plain r²SCAN missed 22 measured heats of solution by 0.13 eV on average and up to 0.5, 32 changes of volume by 0.6 Å³ and up to 3.8, with transition metals' the worst, and 18 bindings with a vacancy by 0.07 eV and up to 0.2, and all three heats at saturation were 0.3 to 0.7 eV too high."}, "notes": ["One atom of Mn took the place of one of Sb in a supercell of 50 atoms that repeats every 11.3 Å, and the atoms were relaxed in the fixed cell.", "No site between the atoms was calculated. Each relaxation kept its starting symmetry, so a lower form with less would have been missed. Zero-point motion and the entropy of vibrations are left out.", "The values leave out spin–orbit coupling."], "values": {"replaces": "Sb", "heat_of_solution_from_its_element_eV": 0.57, "heat_of_solution_at_saturation_eV": 1.05, "change_of_volume_Å3_per_solute_atom": -15.8, "solute_moment_μB": 4.3}, "structure": {"cell": {"a": 4.327, "c": 11.343}, "sites": [["Sb", "6c", 0, 0, 0.2332]], "relaxed_in": "r²SCAN+rVV10", "starting_structure": "a measured one from the Crystallography Open Database"}, "ground_state": {"method": "r²SCAN+rVV10", "program": "dft", "energy_above_hull_meV_per_atom": 0, "magnetic_order": "none"}, "notes_on_the_results": {"notes": ["Its heat of solution is 0.57 eV, counted from antiferromagnetic δ-Mn (space group Im-3m, lower in r²SCAN+rVV10 than its usual form). At saturation the heat is 1.05 eV, with a chemical potential, counted from the element at 0 K, of −0.48 eV for Mn, in equilibrium with solid MnSb from the Materials Project. The higher that is, the less dissolves.", "Relaxing moves the nearest atoms: 6 Sb by 0.09 to 0.20 Å inwards. By the cell's stress and the host's bulk modulus, each atom of Mn would shrink the crystal by 15.8 Å³, or 52% of a mean atom's volume. For the fixed cell's strain, 0.02 eV has been taken off its energy there. The Mn has a moment of 4.32 μB. A real solute's may fluctuate or be screened, which this calculation can't show, and its size and heat depend on it.", "The whole cell has a net moment of 4.9 μB."]}, "run_times": {"this_property": ["Choice of a supercell: 4 s on 16 vCPUs (Intel Xeon).", "r²SCAN+rVV10 single point, 3 runs (2 atoms, 3,125 k-points): 6 to 8 s each on 4 vCPUs (Intel Xeon), summing to 21 s.", "r²SCAN+rVV10 single point, 2 runs (50 atoms, spin-polarised): 73 s (3×3×3 k-mesh) and 2.5 min (5×5×5 k-mesh) on 16 vCPUs (AMD EPYC).", "r²SCAN+rVV10 relaxation in a fixed cell, 3 runs (50 atoms, 3×3×3 k-mesh): from 87 s (4 steps) to 2.3 min (9 steps) on 16 vCPUs (AMD EPYC), summing to 5.8 min.", "Together these used 2.6 vCPU-hours.", "Its runs, timed or not, include those on the perfect crystal, but not any shared ones behind its elements' energies and its competing phases."]}}